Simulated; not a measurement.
{"formula": "Ag2HgMnCl6", "space_group": "R3", "property": "magnetic ground state among collinear orders", "method": {"name": "r²SCAN+U+rVV10 (U = 1.7 eV on Mn)", "program": "dft", "known_error": "On oxides and halides with a U in our tests, it told rightly whether a magnet has a net moment or is an antiferromagnet in 158 of 184, missed measured ordered moments by 0.3 μB on average, and gave an order to 10 of 11 that really have none. Its competing phases and elements may have used any of our builds. Put on one zero, their energies agreed within 0.13 meV per atom in nine of ten, but about one magnetic run in fifty ended in another state."}, "notes": ["The moments are spins alone, and a site's is that within a sphere whose radius is about 0.4 of its atom's shortest bond.", "The values with spin–orbit coupling rest on a further run, with no atom moved and the spins started along c. All the others leave it out.", "In our tests on five chlorides and bromides, the gap in r²SCAN with a U was up to 1.5 eV too narrow."], "caution": "Some of these results are doubtful; see the notes after them.", "values": {"magnetic_order": "antiferromagnetic", "kind_of_order_is_decided_in_this_method": true, "net_moment_μB_per_formula_unit": 0.0, "site_moments_μB": {"Mn": [4.44, -4.44]}, "with_spin_orbit": {"sizes_of_spin_moments_μB": {"Mn": 4.44}}, "without_it_on_the_same_k_points": {"sizes_of_spin_moments_μB": {"Mn": 4.44}}, "list_of_orders": [{"order": "the ground state's order (spins opposed in 2/3 of the Mn–Mn pairs at 6.85 Å and 2/3 at 6.91 Å)", "energy_meV_per_magnetic_atom": -1.0}, {"order": "spins opposed in 2/3 of the Mn–Mn pairs at 6.85 Å and 1/3 at 6.91 Å", "energy_meV_per_magnetic_atom": -0.9}, {"order": "spins opposed in none of the Mn–Mn pairs at 6.85 Å and all at 6.91 Å", "energy_meV_per_magnetic_atom": -0.5}, {"order": "parallel spins", "energy_meV_per_magnetic_atom": 0}]}, "structure": {"cell": {"a": 6.847, "c": 17.02}, "sites": [["Ag", "3a", 0, 0, 0], ["Ag", "3a", 0, 0, 0.443], ["Hg", "3a", 0, 0, 0.1859], ["Mn", "3a", 0, 0, 0.7516], ["Cl", "9b", 0.0348, 0.6975, 0.3493], ["Cl", "9b", 0.043, 0.3707, 0.52]], "relaxed_in": "r²SCAN+U+rVV10 (U = 1.7 eV on Mn)", "starting_structure": "a calculated one from the Alexandria database"}, "ground_state": {"method": "r²SCAN+U+rVV10", "program": "dft", "energy_above_hull_meV_per_atom": 43}, "notes_on_the_results": {"notes": ["By their coarse meshes of k-points, the list's energies can be several meV off.", "Spins are opposed in 2/3 of the Mn–Mn pairs at 6.85 Å and in 2/3 at 6.91 Å. The spins form alternating (012) layers, 4.9 Å apart. With its spins parallel, the net moment is 5.00 μB per formula unit, which counts the spin outside the spheres too.", "This is the lowest state found from eight collinear starts. The list's distances and energies, per Mn, are from rougher runs with fewer k-points, on the structure relaxed from parallel spins. With the full k-points, and relaxed only where that promised a gain, this state lies 1.0 meV per Mn below parallel spins. Relaxing this order promised next to no gain, so its structure is the one to which the parallel start relaxed."]}}